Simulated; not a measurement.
{"material": "amorphous SiO₂/largely crystalline HfO₂ with an oxide layer of 75% Gd and 25% B", "family": "dipole layers between amorphous silica and largely crystalline hafnia", "design": {"dopant": "B", "codopant": "Gd", "share": 75}, "added_cations_1e14_per_cm2": {"B": 1.81, "Gd": 5.44}, "method": "Learned potentials made this structure. NEP89 quenched the two films, and PET-MAD relaxed them, and then, with every mass set to 25 u, melted the middle of the stack at 5000 K, held it at 3200 K for 4.5 ps, cooled it to 1400 K in 9 ps and then to 100 K, and relaxed it. r²SCAN in VASP at 420 eV (PAW, Γ point, dipole correction) then relaxed it for up to 12 steps, towards 0.12 eV/Å. Atoms tagged 0 stayed where the potentials put them, and those tagged 2 moved as one body. A threshold shift is the vacuum step of a blank, which is the same stack with a layer of HfO₂, less this stack's. The learned potential is poor for open 4f shells, so it melted Y in place of Gd, and only the DFT relaxation tells the two apart. There Gd is trivalent, with its 4f electrons held in the core, so their levels are left out of the gap. Our DFT code has no PAW file of Eu, Gd or Yb with 4f in the core, so VASP calculated these cells. The undoped ones are our DFT code's.", "check_against_measurements": "This method missed its check: for six elements, differences between mean shifts were 0.32 V off, where 0.25 was allowed and predicting no change gives 0.44. That supports a large change's direction, and not its size. The other quantities are unchecked. No measured shift was compared for B. Measured with Gd alone, in other stacks: about −0.35 V from a cap of unknown dose, though +0.11 V without the gate's silicon overlayer (Caraveo-Frescas et al., Applied Physics Letters, 2012).", "limits": "There is no silicon channel, gate metal or fixed charge, and the layer was put at the interface by hand. The potentials have no explicit long-range electrostatics. PET-MAD's energies favour large dipoles more than r²SCAN's do, so it probably exaggerates differences between layers. The slab's free faces can set its gap. The melt's height is fixed by an assumed volume for each oxide, which the added thickness mostly repeats.", "note": "This is one small glass. Its step scatters from glass to glass by 0.6 to 1.2 V, depending on the layer, so only the mean of many is a prediction. A state's shares are of its weight inside VASP's PAW spheres, and another division would give other shares.", "zero_of_the_shifts": "The blank only adds HfO₂ to HfO₂, which should shift nothing, yet its vacuum step lies 0.26 ± 0.05 V from that of the stack with no layer, for an unknown cause. So the zero of these shifts is unsure by about that much, and those from the blank were mostly more negative than the measured ones.", "threshold_shift_of_all_cells_V": {"mean": -0.361, "standard_error": 0.087, "cells": 128, "mean_from_the_stack_with_no_layer": -0.096}, "r2SCAN": {"vacuum_step_hafnia_less_silica_eV": -0.895, "slab_gap_eV": 4.154, "highest_filled_state_shares": {"O": 0.94, "Si": 0.0, "Hf": 0.06, "Gd": 0.0, "B": 0.0}, "lowest_empty_state_shares": {"O": 0.14, "Si": 0.01, "Hf": 0.51, "Gd": 0.33, "B": 0.01}, "threshold_shift_V": -0.071, "largest_force_left_eV_per_angstrom": 0.207, "dopants": {"B": {"effective_coordination_number": 2.94, "oxygen_bond_angstrom": 1.37, "share_of_its_oxygens_on_Si": 0.33, "share_of_its_oxygens_on_Hf": 0.33}, "Gd": {"effective_coordination_number": 4.72, "oxygen_bond_angstrom": 2.27, "share_of_its_oxygens_on_Si": 0.6, "share_of_its_oxygens_on_Hf": 0.48}}, "Si_O_Si_bridges": 39, "oxygens_on_one_Si": 18, "O_O_bonds": 0}, "HSE06_on_that_structure": {"slab_gap_eV": 5.155}, "structure_from_the_learned_potentials": {"cell_angstrom": [10.5, 10.5, 29.0], "elements": "O Si Si Si O O O Si O O O O O O O Si O O Si Si O O Si O O Si O O Si O Si O Si O Si O O O Si O O O O O Si Si O O O Si O O O O Si O O Si O O O O O Si O Si O Si Si Si O O O O Hf O O O Hf Hf O Hf O Hf Hf O O Hf O O O O Hf O O O O Hf Hf O O O Hf O O Hf O O O O Hf O Hf Hf O O Hf Hf Hf O O O O O O O O O Hf O O Hf Hf Hf Hf O O O O Hf O O O O O Gd Gd O O Gd O B O O O Gd B Gd O O O O O Gd", "tags": "00010101100101010011101101110001011110000001000010010101011110101100010112121211111222221212111212222222112122211212121121221211112122121122211111111111111111111111", "positions_angstrom": [[7.743, 0.365, 5.523], [9.655, 6.299, 8.142], [7.18, 1.645, 6.398], [1.372, 7.039, 11.89], [1.966, 5.513, 5.725], [2.639, 3.898, 9.651], [10.245, 7.582, 7.357], [0.368, 0.697, 9.928], [10.213, 1.901, 10.8], [6.762, 8.245, 5.329], [7.498, 1.3, 7.976], [1.254, 5.552, 11.248], [8.402, 5.485, 7.491], [5.513, 1.448, 10.906], [0.429, 5.288, 8.064], [0.492, 9.757, 16.402], [3.124, 0.401, 6.75], [3.268, 7.054, 7.488], [2.628, 9.379, 10.265], [6.206, 2.778, 11.521], [6.272, 6.171, 12.02], [9.973, 4.476, 5.772], [5.29, 5.504, 10.928], [6.299, 9.862, 12.473], [5.882, 6.712, 7.316], [2.141, 5.89, 14.674], [9.192, 0.104, 12.379], [9.817, 10.03, 9.609], [1.796, 0.036, 7.62], [5.55, 1.588, 6.199], [4.544, 6.226, 8.074], [1.576, 10.49, 10.908], [3.195, 3.532, 8.166], [9.205, 6.853, 9.581], [6.38, 9.964, 14.102], [9.726, 2.501, 13.418], [5.582, 3.229, 12.977], [1.057, 1.199, 8.514], [6.973, 10.341, 8.525], [4.412, 6.795, 5.189], [4.245, 4.676, 7.692], [9.366, 8.758, 5.338], [4.045, 2.17, 8.275], [5.94, 4.036, 10.523], [7.913, 9.271, 5.918], [8.308, 4.665, 6.094], [7.144, 5.593, 5.29], [2.264, 9.379, 8.665], [2.045, 10.234, 16.8], [2.872, 6.86, 5.91], [5.365, 10.351, 8.167], [4.94, 6.409, 9.629], [7.734, 9.245, 7.567], [6.91, 9.87, 10.088], [6.051, 6.814, 5.704], [2.354, 3.281, 12.246], [7.751, 3.126, 6.068], [9.208, 1.73, 12.102], [2.01, 6.838, 13.373], [4.195, 9.696, 10.667], [2.342, 7.942, 10.943], [1.903, 3.441, 7.154], [0.035, 7.958, 12.14], [0.908, 4.65, 6.631], [3.833, 5.249, 11.596], [5.608, 10.356, 11.081], [0.64, 10.018, 6.648], [0.274, 8.526, 6.157], [4.538, 0.976, 7.317], [2.476, 4.457, 11.148], [1.712, 7.989, 5.519], [5.167, 9.085, 17.679], [6.253, 2.469, 17.978], [2.12, 5.793, 21.989], [2.74, 1.758, 16.894], [10.093, 2.297, 21.783], [8.992, 3.787, 19.497], [2.121, 9.293, 21.992], [5.015, 2.32, 19.664], [4.973, 5.675, 19.668], [4.415, 1.697, 15.724], [10.027, 5.753, 19.634], [2.897, 6.793, 15.85], [3.586, 9.292, 23.39], [6.251, 0.549, 22.288], [7.366, 2.3, 21.99], [4.838, 5.798, 21.806], [6.251, 7.547, 22.288], [9.178, 0.861, 18.876], [4.881, 0.546, 23.762], [8.248, 3.302, 16.413], [7.697, 4.049, 23.806], [9.882, 9.502, 19.591], [3.704, 4.014, 19.85], [6.268, 4.085, 20.075], [7.363, 9.298, 21.993], [7.19, 8.708, 14.739], [3.586, 2.291, 23.39], [8.843, 2.297, 23.37], [10.136, 7.547, 23.737], [7.695, 0.55, 23.805], [10.092, 5.796, 21.783], [3.585, 5.792, 23.388], [4.838, 9.297, 21.806], [8.656, 5.971, 18.127], [3.476, 2.796, 13.785], [2.438, 7.541, 23.806], [10.348, 0.494, 15.579], [2.438, 4.042, 23.806], [4.882, 7.543, 23.763], [1.007, 0.542, 22.271], [5.849, 7.437, 20.163], [2.207, 4.477, 18.548], [1.006, 4.042, 22.268], [3.615, 1.476, 18.628], [2.438, 0.542, 23.811], [7.586, 4.18, 18.173], [8.843, 5.796, 23.37], [10.363, 2.183, 19.561], [4.794, 9.706, 14.489], [10.137, 4.044, 23.739], [8.033, 8.924, 19.241], [10.134, 0.547, 23.738], [4.882, 4.046, 23.764], [3.377, 4.81, 14.506], [4.839, 2.299, 21.807], [6.008, 0.598, 20.153], [6.959, 0.809, 14.735], [6.141, 9.24, 19.357], [0.252, 7.587, 20.09], [2.121, 2.291, 21.992], [4.452, 5.416, 16.434], [1.006, 7.543, 22.268], [8.842, 9.296, 23.37], [6.336, 2.245, 16.005], [7.365, 5.797, 21.991], [0.711, 5.293, 15.189], [3.336, 3.817, 17.013], [7.696, 7.547, 23.805], [6.251, 4.048, 22.289], [10.092, 9.297, 21.783], [0.91, 4.169, 20.133], [0.818, 0.492, 20.183], [0.392, 8.515, 15.313], [3.544, 6.095, 18.292], [10.308, 2.767, 15.41], [9.974, 6.762, 16.441], [2.534, 9.701, 14.101], [5.693, 6.849, 15.221], [8.884, 8.576, 10.732], [5.95, 5.421, 17.858], [6.965, 7.399, 15.105], [7.777, 2.439, 11.711], [1.954, 2.336, 15.014], [5.756, 4.077, 15.506], [0.42, 9.786, 13.479], [3.678, 10.328, 13.815], [3.675, 8.808, 16.203], [10.377, 8.967, 17.669], [8.032, 6.528, 15.102], [3.865, 0.927, 13.087], [0.754, 5.772, 18.03], [1.042, 2.693, 17.827], [6.655, 5.133, 13.838]]}, "structure_after_r2SCAN": {"cell_angstrom": [10.5, 10.5, 29.0], "elements": "O Si Si Si O O O Si O O O O O O O Si O O Si Si O O Si O O Si O O Si O Si O Si O Si O O O Si O O O O O Si Si O O O Si O O O O Si O O Si O O O O O Si O Si O Si Si Si O O O O Hf O O O Hf Hf O Hf O Hf Hf O O Hf O O O O Hf O O O O Hf Hf O O O Hf O O Hf O O O O Hf O Hf Hf O O Hf Hf Hf O O O O O O O O O Hf O O Hf Hf Hf Hf O O O O Hf O O O O O Gd Gd O O Gd O B O O O Gd B Gd O O O O O Gd", "tags": "00010101100101010011101101110001011110000001000010010101011110101100010112121211111222221212111212222222112122211212121121221211112122121122211111111111111111111111", "positions_angstrom": [[7.743, 0.365, 5.523], [9.655, 6.299, 8.142], [7.18, 1.645, 6.398], [1.27, 6.979, 11.829], [1.966, 5.513, 5.725], [2.607, 3.877, 9.629], [10.245, 7.582, 7.357], [0.338, 0.716, 9.925], [10.231, 1.946, 10.8], [6.762, 8.245, 5.329], [7.498, 1.3, 7.976], [1.179, 5.478, 11.218], [8.402, 5.485, 7.491], [5.439, 1.355, 10.771], [0.429, 5.288, 8.064], [0.372, 9.76, 16.29], [3.124, 0.401, 6.75], [3.268, 7.054, 7.488], [2.579, 9.337, 10.262], [6.106, 2.713, 11.335], [6.292, 5.957, 12.016], [9.973, 4.476, 5.772], [5.237, 5.439, 10.908], [6.274, 9.789, 12.415], [5.882, 6.712, 7.316], [2.054, 5.81, 14.553], [9.136, 0.224, 12.372], [9.75, 10.074, 9.619], [1.796, 0.036, 7.62], [5.55, 1.588, 6.199], [4.544, 6.226, 8.074], [1.528, 10.461, 10.909], [3.195, 3.532, 8.166], [9.198, 6.834, 9.58], [6.336, 9.842, 14.047], [9.406, 2.75, 13.322], [5.53, 3.108, 12.816], [1.057, 1.199, 8.514], [6.973, 10.341, 8.525], [4.412, 6.795, 5.189], [4.245, 4.676, 7.692], [9.366, 8.758, 5.338], [4.045, 2.17, 8.275], [5.772, 3.968, 10.36], [7.913, 9.271, 5.918], [8.308, 4.665, 6.094], [7.144, 5.593, 5.29], [2.264, 9.379, 8.665], [1.902, 10.222, 16.752], [2.872, 6.86, 5.91], [5.365, 10.351, 8.167], [4.938, 6.413, 9.632], [7.734, 9.245, 7.567], [6.867, 9.818, 10.061], [6.051, 6.814, 5.704], [2.348, 3.203, 12.195], [7.751, 3.126, 6.068], [9.108, 1.827, 12.015], [1.948, 6.807, 13.291], [4.147, 9.58, 10.676], [2.218, 7.893, 10.876], [1.903, 3.441, 7.154], [-0.055, 7.908, 12.113], [0.908, 4.65, 6.631], [3.766, 5.244, 11.559], [5.55, 10.282, 11.043], [0.64, 10.018, 6.648], [0.274, 8.526, 6.157], [4.538, 0.976, 7.317], [2.43, 4.41, 11.13], [1.712, 7.989, 5.519], [5.099, 9.076, 17.55], [6.169, 2.422, 17.863], [1.988, 5.747, 21.807], [2.652, 1.715, 16.777], [9.962, 2.252, 21.6], [8.918, 3.731, 19.322], [1.989, 9.248, 21.81], [4.908, 2.276, 19.513], [4.882, 5.634, 19.488], [4.338, 1.583, 15.645], [9.939, 5.7, 19.473], [2.8, 6.688, 15.737], [3.455, 9.246, 23.207], [6.119, 0.503, 22.105], [7.234, 2.254, 21.808], [4.707, 5.752, 21.623], [6.119, 7.501, 22.106], [9.108, 0.834, 18.669], [4.75, 0.5, 23.58], [8.075, 3.325, 16.233], [7.565, 4.003, 23.624], [9.767, 9.471, 19.436], [3.627, 3.977, 19.668], [6.176, 4.051, 19.913], [7.232, 9.253, 21.81], [7.141, 8.556, 14.613], [3.455, 2.246, 23.207], [8.712, 2.251, 23.188], [10.004, 7.502, 23.555], [7.564, 0.504, 23.623], [9.96, 5.75, 21.6], [3.454, 5.746, 23.205], [4.706, 9.252, 21.624], [8.543, 5.929, 18.019], [3.489, 2.731, 13.722], [2.307, 7.496, 23.624], [10.251, 0.507, 15.464], [2.307, 3.996, 23.623], [4.75, 7.498, 23.58], [0.875, 0.496, 22.088], [5.763, 7.375, 19.992], [2.135, 4.444, 18.388], [0.875, 3.996, 22.085], [3.51, 1.42, 18.508], [2.306, 0.496, 23.628], [7.483, 4.137, 18.047], [8.712, 5.75, 23.188], [10.273, 2.143, 19.392], [4.755, 9.595, 14.431], [10.005, 3.998, 23.556], [7.914, 8.936, 19.117], [10.002, 0.501, 23.556], [4.75, 4.0, 23.582], [3.262, 4.718, 14.384], [4.708, 2.253, 21.624], [5.898, 0.566, 19.999], [6.897, 0.688, 14.699], [6.024, 9.202, 19.245], [0.146, 7.544, 19.915], [1.99, 2.245, 21.81], [4.395, 5.334, 16.233], [0.874, 7.497, 22.086], [8.711, 9.251, 23.188], [6.249, 2.141, 15.921], [7.234, 5.752, 21.808], [0.611, 5.217, 15.033], [3.256, 3.751, 16.866], [7.565, 7.501, 23.622], [6.119, 4.002, 22.106], [9.96, 9.251, 21.6], [0.827, 4.128, 19.966], [0.699, 0.447, 20.02], [0.356, 8.525, 15.19], [3.462, 6.054, 18.127], [10.249, 2.809, 15.302], [9.893, 6.757, 16.308], [2.506, 9.709, 14.071], [5.659, 6.668, 15.089], [8.805, 8.548, 10.722], [5.847, 5.32, 17.678], [6.904, 7.236, 14.954], [7.698, 2.441, 11.44], [1.897, 2.259, 14.874], [5.595, 3.909, 15.277], [0.414, 9.812, 13.354], [3.675, 10.281, 13.77], [3.513, 8.743, 16.149], [10.212, 8.928, 17.513], [8.01, 6.403, 14.997], [3.896, 0.857, 13.013], [0.661, 5.722, 17.879], [0.958, 2.669, 17.674], [6.919, 4.8, 13.739]]}, "run_times": ["melt and quench of 2 cells with the learned potential PET-MAD, 64 runs (164 atoms): 2,567 to 9,556 s each on 4 vCPUs (AMD EPYC, Intel Xeon).", "r²SCAN relaxation in VASP, 128 runs (164 atoms): 756 to 5,720 s each on 16 vCPUs (AMD EPYC, Intel Xeon).", "HSE06 single point in VASP, 4 runs (164 atoms): 1,456 to 2,248 s each on 16 vCPUs (AMD EPYC, Intel Xeon)."]}